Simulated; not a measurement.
{"formula": "CrPSe4", "space_group": "C2/m", "property": "dielectric response", "method": {"name": "r²SCAN+rVV10 finite displacements for the vibrations and the Born charges, by forces and Berry phases, and PBEsol+U (U = 2.8 eV on Cr) perturbation theory for the electronic permittivity, at 0 K, in its magnetic order", "program": "dft", "known_error": "In our tests on magnetic insulators, nearly all with a U, PBEsol's electronic permittivity on its own structures was typically 17% above the measured one (17 crystals, whose mean errors ran from 5 to 40%), and in CrN, where it stood in as it does here, both permittivities were about 35% above those of one measured film, but no tested crystal was made of layers or chains."}, "notes": ["The indices and the reflectance, at normal incidence, hold well below the gap and above the vibrations, and the polarisability is by Clausius and Mossotti's relation. A single permittivity is a mean over directions, and the single index and the reflectance follow from the mean electronic permittivity. The principal indices are listed lowest first, and the birefringence is their spread.", "Tensors have x along a and y in the plane of a and b, and a Born tensor is that of the atom at its site's listed position, with a row for each direction of the field. An element's sites are numbered in the structure's order.", "The listed frequencies are harmonic, at Γ and transverse, with each degenerate set given once. Stability away from Γ wasn't calculated.", "The remaining notes are on the crystal's structure and ground state.", "Without a U, the gap in r²SCAN+rVV10 of a compound with moments on an open d shell can be several times too narrow.", "r²SCAN+rVV10 can choose the wrong magnetic order, or give one to a crystal that really has none."], "caution": "Some of these results are doubtful; see the notes after them.", "structure": {"cell": {"a": 11.559, "b": 7.596, "c": 6.42, "beta": 91.39}, "sites": [["Cr", "4g", 0, 0.2457, 0], ["P", "4i", 0.2046, 0, 0.8396], ["Se", "4i", 0.1255, 0, 0.1568], ["Se", "4i", 0.3989, 0, 0.8004], ["Se", "8j", 0.1345, 0.2401, 0.6979]], "relaxed_in": "r²SCAN+rVV10", "starting_structure": "a calculated one, made by putting other elements into a structure from the Materials Project or the Crystallography Open Database and relaxing it with the learned potential PET-OMat"}, "values": {"static_permittivity": 12.7, "electronic_permittivity": 11.1, "ionic_permittivity": 1.63, "refractive_index": 3.33, "principal_refractive_indices": [2.608, 3.575, 3.704], "birefringence": 1.096, "reflectance_below_the_gap": 0.29, "electronic_polarisability_Å3_per_formula_unit": 25.9, "static_permittivity_tensor": [[16.9, 0, -0.12], [0, 14.4, 0], [-0.12, 0, 6.96]], "electronic_permittivity_tensor": [[13.7, 0, 0.03], [0, 12.8, 0], [0.03, 0, 6.8]], "born_charges_e": [{"site": "Cr", "mean": 1.66, "tensor": [[1.65, 0, 0.2], [0, 2.59, 0], [-0.36, 0, 0.76]]}, {"site": "P", "mean": 2.44, "tensor": [[4.28, 0, -0.69], [0, 2.58, 0], [-0.19, 0, 0.47]]}, {"site": "Se1", "mean": -0.4, "tensor": [[-0.33, 0, 0.16], [0, -0.93, 0], [0.31, 0, 0.05]]}, {"site": "Se2", "mean": -1.5, "tensor": [[-2.89, 0, -0.37], [0, -1.37, 0], [-0.19, 0, -0.25]]}, {"site": "Se3", "mean": -1.1, "tensor": [[-1.36, 0.37, 0.35], [0.44, -1.43, 0.21], [0.21, 0.12, -0.51]]}], "infrared_active_frequencies_cm-1": [77, 114, 127, 131, 134, 148, 160, 172, 225, 240, 249, 285, 394, 423, 456], "permittivity_that_each_adds": [0.03, 0.07, 0.11, 0.03, 0.05, 0.01, 0.03, 0.0, 0.02, 0.29, 0.27, 0.11, 0.43, 0.01, 0.16], "other_optical_frequencies_cm-1": [50, 73, 77, 102, 110, 124, 135, 147, 154, 161, 184, 224, 228, 238, 276, 396, 420, 452], "highest_polar_longitudinal_frequency_cm-1": 465}, "ground_state": {"method": "r²SCAN+rVV10", "program": "dft", "energy_above_hull_meV_per_atom": 0, "magnetic_order": "antiferromagnetic"}, "notes_on_the_results": {"notes": ["Perturbation theory here doesn't take r²SCAN with spin, so the electronic permittivity is PBEsol+U's, on the same structure. HSE06 gave no electronic permittivity. The response to a field didn't converge with the k-points of our usual mesh, and no finer one was run. So PBEsol stood in for HSE06, with a U of 2.8 eV on Cr. In our tests PBEsol+U's value was 8 to 34% above HSE06's in seven magnets, and 81% in one with a narrow gap, so it doesn't compare well with another crystal's in HSE06.", "Light that passes straight through the layers has indices of 3.575 and 3.704, which differ by 0.129.", "For a field straight across the layers the static permittivity is 6.96. Of the 1.63 that the ions add to the mean permittivity, 0.43 comes from the vibration at 394 cm⁻¹ (kinetic energy 82% P and 14% Se), 0.29 from that at 240 cm⁻¹ (74% Cr and 26% Se) and 0.27 from that at 249 cm⁻¹ (68% Cr and 30% Se). The lowest vibration that adds 0.1 or more is at 127 cm⁻¹ (90% Se), and adds 0.11. The polar vibrations' mean frequency, weighted by what each adds and taken over inverse squares, is 219 cm⁻¹. That leaves out those under 114 cm⁻¹, which together add only 0.03.", "The lowest optical vibration's kinetic energy is 96% Se, and the highest one's 81% P and 19% Se.", "With so narrow a gap the electronic permittivity can be far off.", "The structure's symmetry forbids piezoelectricity.", "For comparison, the crystal was relaxed again and calculated wholly in PBEsol, with a U of 2.8 eV on Cr, without dispersion forces. Its volume there is 0.6% smaller. Its gap on the k-mesh is then 0.61 eV. That gives a mean electronic permittivity of 11.45 and a static one of 13.2, with the lowest vibration at 42 cm⁻¹. That relaxation, and any run in PBEsol with phonons or Berry phases, count in this record's times, but not in its values.", "A separate calculation in HSE06, on the structure that is given, and free to go on to a finer k-mesh, gave a mean electronic permittivity of 7.88. HSE06 was usually the nearer to measurement in our tests on magnets, so this record's electronic permittivity and indices may be too high by more than its known error says. But with so narrow a gap HSE06's can be far off too."]}, "run_times": {"this_property": ["r²SCAN+rVV10 finite-difference Γ-point phonons with their ground state (24 atoms, 75 k-points, spin-polarised): 23 min on 16 vCPUs (Intel Xeon).", "r²SCAN+rVV10 single point with Berry-phase polarisation, 22 runs (24 atoms, 108 k-points, spin-polarised): 26 s to 4.1 min each on 16 vCPUs, summing to 45 min.", "HSE06 single point (24 atoms, 18 k-points, spin-polarised): 80 s on 16 vCPUs (Intel Xeon).", "HSE06 DFPT permittivity and Born charges with their ground state (24 atoms, 18 k-points, spin-polarised): 1.8 h on 32 vCPUs (Intel Xeon).", "PBEsol+U single point (24 atoms, 18 k-points, spin-polarised): 21 s on 4 vCPUs (AMD EPYC).", "PBEsol+U single point, 2 runs (24 atoms, spin-polarised): 13 s (75 k-points) and 39 s (128 k-points) on 16 vCPUs (AMD EPYC).", "PBEsol+U single point with band energies, 4 runs (24 atoms, 75 k-points, spin-polarised): from 20 s (bands at 18 k-points) to 82 s (bands at 105 k-points) on 16 vCPUs (AMD EPYC), summing to 2.9 min.", "PBEsol+U DFPT permittivity and Born charges with their ground state (24 atoms, 75 k-points, 245-point k-mesh for the density and further k-points of its own for the field's response, spin-polarised): 7.8 min on 32 vCPUs (Intel Xeon).", "PBEsol+U relaxation, 2 runs (24 atoms, spin-polarised): 31 s (75 k-points, 2 steps) and 62 s (36 k-points, 10 steps) on 16 vCPUs (AMD EPYC).", "PBEsol+U DFPT Γ-point phonons, permittivity and Born charges with their ground state (24 atoms, 75 k-points, 245-point k-mesh for the density and further k-points of its own for the field's response, spin-polarised): 13 min on 32 vCPUs (AMD EPYC).", "Together these used 90 vCPU-hours."]}}